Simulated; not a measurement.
{"formula": "Na2MgHfTe4", "space_group": "P2/m", "property": "band gap", "method": {"name": "HSE06, without phonons or spin–orbit coupling, but for the values that name the coupling", "program": "dft", "known_error": "In our tests on 27 semiconductors to which it gave under 1 eV, HSE06 missed the measured gap by 0.2 eV on average."}, "notes": ["The change that spin–orbit coupling makes to the gap is from HSE06 made self-consistent with it.", "In our tests on 16 gaps under 4 eV, HSE06 with the coupling was 0.2 eV narrower than measured on average, and it can be 1 eV narrower in an ionic crystal.", "Coordinates of k are in the reciprocal axes of the conventional cell.", "The remaining notes are on the crystal's structure and ground state.", "The ground state's two gaps alone don't show whether spin–orbit coupling has inverted the bands."], "values": {"band_gap_eV": 0.89, "gap_type": "direct", "valence_top_at": "Γ", "conduction_bottom_at": "Γ", "least_direct_gap_eV": 0.89, "band_gap_with_spin_orbit_eV": 0.58, "least_direct_gap_with_spin_orbit_eV": 0.58}, "structure": {"cell": {"a": 7.329, "b": 4.193, "c": 7.767, "beta": 108.12}, "sites": [["Na", "1a", 0, 0, 0], ["Na", "1e", 0.5, 0.5, 0], ["Mg", "1f", 0, 0.5, 0.5], ["Hf", "1g", 0.5, 0, 0.5], ["Te", "2m", 0.2454, 0, 0.7193], ["Te", "2n", 0.2661, 0.5, 0.2763]], "relaxed_in": "r²SCAN+rVV10", "starting_structure": "a calculated one from the Alexandria database"}, "ground_state": {"method": "r²SCAN+rVV10", "program": "dft", "energy_above_hull_meV_per_atom": 13, "band_gap_eV": 0.55, "band_gap_with_spin_orbit_eV": 0.28, "magnetic_order": "none"}, "notes_on_the_results": {"notes": ["The conduction bands are as low at the zone-boundary point k = (0.5, 0, −0.5), to within 0.01 eV."]}, "run_times": {"this_property": ["HSE06 single point with band energies, 3 runs (8 atoms): from 8 s (30 k-points, bands at 5 k-points) to 36 s (72 k-points, bands at 4 k-points) on 16 vCPUs, summing to 53 s.", "HSE06+SOC single point with band energies, 2 runs (8 atoms, 45 k-points): 2.4 min (bands at 1 k-point) and 4.8 min (bands at 7 k-points) on 16 vCPUs (Intel Xeon).", "Together these used 2.1 vCPU-hours."]}}